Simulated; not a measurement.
{"guest": "Zr", "face": "TaSi₂(10-12)", "about": "Zr in place of Ta, from the face inwards. That bears on whether it gathers at the face of a growing film of TaSi2, or is buried in it. The face was cut from the crystal with a = 4.80, c = 6.59 Å, with Si outermost.", "method": "Plane-wave PAW DFT in VASP 6.6.1, with its usual datasets at 450 eV. rev-vdW-DF2 made the structures, from the proposals of the learned potential PET-MAD. RPBE, BEEF-vdW and r²SCAN+rVV10 are single points on those, with all lengths scaled to each one's own lattice. The face is an ideal one, in a small cell with no other defect, and energies are electronic unless they say otherwise. The slab is Ta24Si52, 10.2 Å thick with its lowest 24 atoms held, in a cell of 1.02 nm² by 23.9 Å. Its k-mesh is 2×2 shifted for structures and 4×3 shifted for energies, which are extrapolated from a Gaussian smearing of 0.2 eV, and have a dipole correction. The slab's runs have no spin, and each state was tested for a magnet from one start in rev-vdW-DF2. As the clean slab relaxed, an atom moved by 0.37 Å from the ideal cut. Against rev-vdW-DF2's, lengths are +0.6% in RPBE, +0.0% in BEEF-vdW, -0.5% in r²SCAN+rVV10. The guest is counted from solid Zr, and the atom that it replaces from solid Ta, which needn't be in equilibrium with this compound.", "search": "One Ta atom was replaced in each of 4 of its planes. At each site, PET-MAD relaxed 32 starts up to 1.5 Å off the site, and DFT the lowest one or two that stayed within 2.4 Å of it and left the other atoms on theirs. Any structure in which whole planes of the film had slid was set aside, even if lower, since these values are for the unfaulted film. The guest may be lower between the atoms, on top of the face, or where a neighbour has filled the site, none of which is sought here, and nor is any barrier.", "known_errors": ["Our check against measurements, mostly quoted ones, had only lone atoms in pure metals, with no halogen and only two on a lattice site. It added the interstitials' zero-point energies. For the deepest H's energy against the enthalpy of solution in the bulk, in 14 cases (H), rev-vdW-DF2 was off by a mean 0.11 eV (24% of their mean size), and by 21% in the changes between them, which met our mark. The first figure is 42% in RPBE, 52% in BEEF-vdW and 23% in r²SCAN+rVV10. For the face's state against the deepest, beside the enthalpy of segregation, in 15 cases (C, S, Si and H), rev-vdW-DF2 was off by a mean 0.29 eV (23% of their mean size), and by 56% in the changes between them, which missed our mark. The first figure is 25% in RPBE, 25% in BEEF-vdW and 30% in r²SCAN+rVV10. Those on a lattice site were off by 0.70 eV (50%) and 0.75 eV (79%), against measurements that we had marked beforehand as weak.", "In random samples, the differences between a case's states and tops moved by a mean 0.01 eV (1% of their mean size) and at most 0.10 eV, in 174 cases, with two more k-points each way in rev-vdW-DF2. Lone atoms' formation energies then moved by a mean 0.01 eV (1% of their mean size) and at most 0.14 eV, in 171 cases. The Bader charges' grid wasn't tested.", "Our DFT code, a second code with its own datasets, differed on the energies between states and tops by a mean 0.02 eV (1% of their mean size) and at most 0.14 eV, in 122 cases, and in r²SCAN+rVV10 by a mean 0.02 eV (1% of their mean size) and at most 0.15 eV, in 122 cases. It didn't repeat the formation energies.", "On lattice sites, a larger slab moved those differences in rev-vdW-DF2 by a mean 0.11 eV (13% of their mean size) and at most 0.53 eV, in 18 cases, and the formation energies by a mean 0.09 eV (5% of their mean size) and at most 0.59 eV, in 20 cases.", "Between the atoms, a larger slab moved those differences in rev-vdW-DF2 by a mean 0.08 eV (4% of their mean size) and at most 0.37 eV, in 9 cases, and the formation energies by a mean 0.05 eV (4% of their mean size) and at most 0.20 eV, in 9 cases.", "With three times the starts, on the same potential, 1 of 119 states and 1 of 15 tops were new or over 0.05 eV lower."], "sites": [{"site_under_the_outermost_atoms_Å": 0.8, "the_guest_lies": "in the site", "formation_energy_eV": {"rev-vdW-DF2": -0.52, "RPBE": -0.43, "BEEF-vdW": -0.43, "r²SCAN+rVV10": -0.44, "range": "0.09 eV, 20% of their mean size", "signs": "agree"}, "energy_over_that_at_4.2_Å_eV": {"rev-vdW-DF2": -0.38, "RPBE": -0.39, "BEEF-vdW": -0.41, "r²SCAN+rVV10": -0.45, "range": "0.07 eV, 17% of their mean size", "signs": "agree"}, "in_rev-vdW-DF2": {"move_off_the_site_Å": 0.23, "height_over_the_clean_face's_outermost_atoms_Å": -0.56, "nearest_neighbours_Å": {"Si": [2.66, 2.66, 2.7, 2.71, 2.77, 2.81, 2.81, 2.83], "Ta": [3.26, 3.4]}, "bader_charge_e": 1.25, "largest_move_of_a_film_atom_Å": 0.16, "it_and_its_neighbours_Å": "Zr 0.00 0.00 -0.56; Si 0.26 2.57 0.05; Si 1.22 -1.94 -1.93; Si -1.19 -0.74 -2.87; Si 2.46 -0.96 0.04; Si -2.52 -0.99 0.03; Si -2.42 1.17 -1.39; Si 2.41 1.19 -1.39; Si -0.06 2.17 -2.37; Ta -1.21 -2.95 -1.22; Ta 1.22 0.32 -3.71"}}, {"site_under_the_outermost_atoms_Å": 1.2, "the_guest_lies": "in the site", "formation_energy_eV": {"rev-vdW-DF2": -0.63, "RPBE": -0.54, "BEEF-vdW": -0.54, "r²SCAN+rVV10": -0.56, "range": "0.09 eV, 16% of their mean size", "signs": "agree"}, "energy_over_that_at_4.2_Å_eV": {"rev-vdW-DF2": -0.5, "RPBE": -0.5, "BEEF-vdW": -0.52, "r²SCAN+rVV10": -0.57, "range": "0.07 eV, 13% of their mean size", "signs": "agree"}, "in_rev-vdW-DF2": {"move_off_the_site_Å": 0.23, "height_over_the_clean_face's_outermost_atoms_Å": -0.99, "nearest_neighbours_Å": {"Si": [2.66, 2.69, 2.74, 2.76, 2.76, 2.77, 2.89, 2.95], "Ta": [3.23, 3.27, 3.4]}, "bader_charge_e": 1.26, "largest_move_of_a_film_atom_Å": 0.22, "it_and_its_neighbours_Å": "Zr 0.00 0.00 -0.99; Si -1.27 -1.91 -2.34; Si 1.20 -0.81 -3.26; Si 2.38 1.02 -1.90; Si -2.47 -1.02 -0.33; Si -2.42 1.01 -1.85; Si -1.29 2.21 0.06; Si 2.58 -1.14 -0.34; Si -0.06 2.25 -2.90; Ta 1.17 3.01 -0.77; Ta 1.15 -3.01 -1.60; Ta -1.23 0.28 -4.15"}}, {"site_under_the_outermost_atoms_Å": 3.3, "the_guest_lies": "in the site", "formation_energy_eV": {"rev-vdW-DF2": -0.18, "RPBE": -0.11, "BEEF-vdW": -0.12, "r²SCAN+rVV10": -0.12, "range": "0.07 eV, 53% of their mean size", "signs": "agree"}, "energy_over_that_at_4.2_Å_eV": {"rev-vdW-DF2": -0.05, "RPBE": -0.07, "BEEF-vdW": -0.1, "r²SCAN+rVV10": -0.14, "range": "0.09 eV, of values near zero", "signs": "agree"}, "in_rev-vdW-DF2": {"move_off_the_site_Å": 0.15, "height_over_the_clean_face's_outermost_atoms_Å": -3.15, "nearest_neighbours_Å": {"Si": [2.66, 2.69, 2.7, 2.75, 2.77, 2.79, 2.84, 2.85, 2.92, 2.93], "Ta": [3.17, 3.23, 3.24, 3.4]}, "bader_charge_e": 1.23, "largest_move_of_a_film_atom_Å": 0.66, "it_and_its_neighbours_Å": "Zr 0.00 0.00 -3.15; Si 0.02 2.56 -2.42; Si 1.24 -1.93 -4.56; Si -1.14 -0.77 -5.47; Si 2.39 -1.11 -2.37; Si -2.31 1.14 -4.16; Si 0.11 -2.21 -1.45; Si -0.01 2.15 -5.00; Si -2.51 -1.13 -2.40; Si 0.06 1.01 -0.41; Si 2.51 1.14 -4.14; Ta -2.39 1.40 -1.60; Ta -1.14 -2.96 -3.75; Ta 2.45 1.39 -1.55; Ta 1.25 0.27 -6.30"}}, {"site_under_the_outermost_atoms_Å": 4.2, "the_guest_lies": "in the site", "formation_energy_eV": {"rev-vdW-DF2": -0.13, "RPBE": -0.04, "BEEF-vdW": -0.02, "r²SCAN+rVV10": 0.02, "range": "0.15 eV, of values near zero", "signs": "too near zero to tell"}, "in_rev-vdW-DF2": {"move_off_the_site_Å": 0.02, "height_over_the_clean_face's_outermost_atoms_Å": -4.13, "nearest_neighbours_Å": {"Si": [2.65, 2.66, 2.67, 2.7, 2.76, 2.76, 2.77, 2.85, 2.86, 2.87], "Ta": [3.19, 3.26, 3.27, 3.29]}, "bader_charge_e": 1.19, "largest_move_of_a_film_atom_Å": 0.06, "it_and_its_neighbours_Å": "Zr 0.00 0.00 -4.13; Si 1.19 2.00 -2.88; Si -0.07 -2.51 -5.00; Si 0.03 -0.28 -6.79; Si -1.21 0.76 -1.85; Si 2.36 1.13 -5.01; Si -2.37 -1.11 -3.25; Si 0.05 2.15 -5.88; Si 2.48 -1.10 -3.25; Si -2.48 1.13 -5.01; Si -0.04 -2.20 -2.30; Ta 1.19 -0.22 -1.18; Ta 2.39 -1.38 -5.87; Ta -2.41 -1.37 -5.87; Ta -1.20 3.04 -3.72"}}], "run_times": ["rev-vdW-DF2 single points on a crystal at several volumes in VASP, 3 runs (1 to 9 atoms): 289 to 716 s each on 16 vCPUs (AMD EPYC, Intel Xeon).", "RPBE single points on a crystal at several volumes in VASP, 3 runs (1 to 9 atoms): 25 to 119 s each on 16 vCPUs (AMD EPYC, Intel Xeon).", "BEEF-vdW single points on a crystal at several volumes in VASP, 3 runs (1 to 9 atoms): 356 to 758 s each on 16 vCPUs (AMD EPYC, Intel Xeon).", "r²SCAN+rVV10 single points on a crystal at several volumes in VASP, 3 runs (1 to 9 atoms): 97 to 454 s each on 16 vCPUs (AMD EPYC).", "a search with the learned potential PET-MAD, 5 runs (76 atoms): 56 to 102 s each on 16 vCPUs (AMD EPYC, Intel Xeon).", "rev-vdW-DF2 relaxation of a slab in VASP, with the learned potential PET-MAD choosing the steps, 8 runs (76 atoms): 439 to 1,402 s each on 16 vCPUs (AMD EPYC, Intel Xeon).", "rev-vdW-DF2 single point on a slab in VASP, with Bader's charges by critic2, 5 runs (76 atoms): 486 to 674 s each on 16 vCPUs (AMD EPYC, Intel Xeon).", "RPBE, BEEF-vdW and r²SCAN+rVV10 single points on a slab in VASP, 5 runs (76 atoms): 1,928 to 3,532 s each on 16 vCPUs (AMD EPYC, Intel Xeon).", "rev-vdW-DF2 test for spin in VASP, 5 runs (76 atoms): 542 to 983 s each on 16 vCPUs (AMD EPYC, Intel Xeon)."]}